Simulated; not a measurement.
{"material": "amorphous Si₈₈P₇Al₅ oxide", "family": "silicate glasses and oxynitrides", "design": {"base": "Si", "second": "Al", "second_percent": 5, "third": "P", "third_percent": 7, "fourth": null, "fourth_percent": 0, "nitrogen": 0}, "nominal_atomic_percent": {"Al": 1.66, "O": 66.78, "P": 2.33, "Si": 29.24}, "method": "One cell of this glass, which learned potentials quenched from the melt and DFT then relaxed. One cell's values scatter about the glass's. Springs kept the hot anions from pairing. So fast a quench leaves more disorder than a real glass has, and the composition may really crystallise or unmix. VASP then calculated the cells in r²SCAN+rVV10 at one k-point, without spin. A cell counts as relaxed if no force is over 0.15 eV/Å. A learned potential proposes how the ions follow a strain or a field, and directions in which it slides are pinned. That can leave one cell's modulus a fifth too high. The moduli are Voigt's averages, an upper bound. Neighbours are counted within 1.32 times the cation's usual distance to its three nearest anions, and their means are over the cations. The mean bond length averages each kind of bond's median. The formation energy is from the elements' crystals and molecules, whose runs had their own cutoff and k-meshes, with no correction. The electrons' responses are plain r²SCAN's. The spectrum is of independent electrons on a finer mesh, with the empty bands raised by HSE06's shift. Tauc's line is fitted where α is 30,000 to 200,000 per cm, and no gap is given where it ends well below the cells' lowest transitions. The index is at 633 nm, from ε∞ in a finite field, with that spectrum's dispersion.", "check_against_measurements": {"summary": "Against measurements on dense films and bulk glasses of oxides and oxynitrides, this method's mean error, and its root-mean-square error in a change, were: density 1% low and 5% (45 cases); Young's modulus 18% low and 21% (29 cases); index 1% high and 3% (34 cases); dielectric constant κ 3% low and 37% (76 cases); Tauc gap 13% low and 23% (31 cases, and 1 with no value). Over amorphous materials of all sorts, they were 1% high and 2% for 50 bond lengths, and 1% high and 13% for 53 coordination numbers. No formation energy or thermal conductivity was compared.", "properties": {"density": {"bar": "met", "least_change_taken_as_resolved": "12%"}, "Young's modulus": {"bar": "missed, with an error in a change of 21% (23% among films), against a bar of 11% and 64% for predicting no change", "least_change_taken_as_resolved": "26%"}, "refractive index": {"bar": "missed, with an error in a change of 4.1% among films, against a bar of 3.5% and 19% for predicting no change", "least_change_taken_as_resolved": "7%"}, "dielectric constant κ": {"bar": "missed, with an error in a change of 37% (45% among films), against a bar of 15% and 90% for predicting no change", "least_change_taken_as_resolved": "57%"}, "Tauc gap": {"bar": "missed, with an error in a change of 23%, against a bar of 9% and 39% for predicting no change", "least_change_taken_as_resolved": "26%"}, "mean bond length": {"bar": "missed, with an error in a change of 2.7% among films, against a bar of 2% and 22% for predicting no change", "least_change_taken_as_resolved": "4%"}, "mean coordination number": {"bar": "missed, with an error in a change of 13% (15% among films), against a bar of 10% and 69% for predicting no change", "least_change_taken_as_resolved": "17%"}}}, "atoms_in_the_cell": {"Al": 1, "O": 67, "P": 3, "Si": 29}, "density_g_per_cm3": 2.298, "youngs_modulus_gpa": 73.949, "mean_coordination": 4.03, "mean_bond_length_angstrom": 1.616, "formation_energy_ev_per_atom": -2.911, "static_dielectric_constant": 3.971, "refractive_index": 1.478, "tauc_gap_ev": 7.944, "bulk_modulus_gpa": 36.966, "shear_modulus_gpa": 31.695, "electronic_dielectric_constant": 2.163, "hse06_gap_between_levels_at_gamma_ev": 6.493, "failures": [], "structure_from_the_learned_potential": {"cubic_cell_side_angstrom": 11.315, "positions_angstrom": {"Al": [[0.937, 10.246, 6.273]], "O": [[5.715, 7.398, 4.553], [3.683, 1.807, 6.014], [9.598, 8.409, 7.619], [2.063, 10.827, 2.139], [2.325, 8.111, 1.291], [5.452, 1.296, 10.817], [2.944, 3.953, 10.177], [10.205, 5.487, 0.154], [2.144, 11.211, 7.023], [7.69, 0.097, 10.096], [8.978, 8.259, 3.524], [8.681, 10.241, 2.095], [3.73, 4.472, 7.678], [1.233, 2.266, 6.143], [5.76, 3.321, 6.394], [2.104, 5.807, 2.372], [1.887, 3.68, 3.871], [0.826, 8.621, 6.801], [9.253, 5.846, 3.642], [1.61, 1.205, 3.768], [8.094, 10.744, 7.126], [8.851, 10.786, 4.668], [1.446, 10.145, 4.51], [9.906, 4.453, 8.916], [3.648, 6.043, 0.234], [7.965, 7.005, 5.441], [6.647, 5.495, 3.23], [4.583, 6.952, 2.456], [7.981, 1.3, 3.053], [5.459, 4.154, 11.045], [9.198, 6.97, 9.674], [8.42, 3.788, 2.241], [4.347, 5.151, 4.206], [2.638, 2.13, 8.384], [7.751, 8.938, 9.694], [3.246, 11.288, 11.152], [8.291, 3.81, 4.832], [0.124, 7.662, 11.059], [7.064, 2.607, 9.418], [5.402, 1.741, 4.127], [5.864, 10.354, 8.481], [4.87, 0.39, 1.816], [0.773, 3.647, 1.545], [3.711, 11.034, 3.989], [11.196, 6.301, 7.558], [7.995, 4.591, 10.655], [5.648, 10.045, 11.085], [7.213, 7.351, 7.727], [7.795, 1.964, 0.557], [9.06, 7.849, 0.882], [9.044, 1.703, 6.162], [0.991, 10.028, 0.001], [10.361, 2.996, 10.915], [10.431, 7.331, 5.3], [6.165, 4.834, 8.599], [10.716, 11.003, 6.446], [1.14, 4.224, 8.26], [5.915, 0.532, 6.321], [10.171, 1.792, 1.799], [1.027, 1.331, 0.388], [11.117, 8.899, 2.044], [6.414, 10.64, 3.577], [10.736, 2.703, 4.358], [6.185, 9.078, 6.225], [3.393, 3.731, 1.458], [10.358, 4.078, 6.466], [5.537, 6.071, 6.514]], "P": [[9.144, 7.111, 4.52], [5.246, 6.199, 3.715], [2.201, 11.106, 3.643]], "Si": [[11.009, 4.729, 7.792], [8.041, 4.699, 3.503], [2.425, 1.448, 6.94], [9.495, 8.842, 2.075], [6.645, 4.099, 9.922], [1.822, 11.275, 0.551], [5.252, 1.911, 5.762], [2.631, 3.735, 8.612], [3.177, 6.756, 1.61], [0.856, 8.628, 0.801], [7.04, 1.481, 10.55], [5.152, 0.325, 3.385], [6.49, 10.48, 6.984], [6.45, 7.42, 6.195], [4.795, 0.042, 0.246], [2.082, 4.191, 2.345], [9.592, 4.36, 10.48], [9.59, 3.054, 5.487], [9.946, 7.029, 11.092], [1.018, 2.525, 4.579], [3.902, 4.438, 0.059], [11.273, 2.467, 0.823], [5.289, 4.666, 7.239], [7.982, 11.03, 3.357], [9.218, 0.074, 6.144], [8.4, 7.914, 8.617], [10.866, 7.71, 6.9], [8.612, 2.216, 1.9], [6.718, 10.137, 9.834]]}}, "structure_relaxed_by_dft": {"cubic_cell_side_angstrom": 11.317, "positions_angstrom": {"Al": [[0.944, 10.241, 6.263]], "O": [[5.71, 7.397, 4.557], [3.688, 1.805, 6.02], [9.606, 8.407, 7.606], [2.058, 10.836, 2.137], [2.329, 8.121, 1.303], [5.461, 1.296, 10.799], [2.939, 3.958, 10.18], [10.2, 5.487, 0.169], [2.147, 11.211, 7.011], [7.695, 0.094, 10.089], [8.999, 8.259, 3.525], [8.67, 10.246, 2.1], [3.733, 4.464, 7.681], [1.236, 2.263, 6.145], [5.767, 3.32, 6.404], [2.099, 5.812, 2.372], [1.888, 3.684, 3.879], [0.837, 8.615, 6.784], [9.258, 5.841, 3.642], [1.603, 1.211, 3.763], [8.101, 10.745, 7.135], [8.843, 10.788, 4.673], [1.443, 10.158, 4.501], [9.915, 4.456, 8.932], [3.654, 6.042, 0.244], [7.97, 7.007, 5.425], [6.65, 5.504, 3.238], [4.585, 6.95, 2.466], [7.965, 1.302, 3.059], [5.455, 4.143, 11.048], [9.217, 6.979, 9.675], [8.421, 3.787, 2.239], [4.355, 5.148, 4.205], [2.639, 2.126, 8.391], [7.749, 8.936, 9.68], [3.251, 11.3, 11.162], [8.285, 3.81, 4.833], [0.132, 7.654, 11.075], [7.08, 2.614, 9.416], [5.399, 1.75, 4.128], [5.865, 10.365, 8.479], [4.886, 0.408, 1.81], [0.764, 3.644, 1.558], [3.699, 11.055, 3.978], [11.193, 6.297, 7.559], [7.991, 4.6, 10.661], [5.656, 10.052, 11.09], [7.229, 7.341, 7.719], [7.796, 1.96, 0.556], [9.064, 7.854, 0.885], [9.044, 1.697, 6.162], [0.997, 10.028, 11.308], [10.351, 2.996, 10.932], [10.432, 7.317, 5.299], [6.163, 4.835, 8.605], [10.725, 10.997, 6.433], [1.141, 4.222, 8.258], [5.928, 0.532, 6.311], [10.167, 1.781, 1.808], [1.022, 1.334, 0.391], [11.12, 8.924, 2.041], [6.402, 10.637, 3.584], [10.733, 2.707, 4.36], [6.196, 9.077, 6.227], [3.387, 3.728, 1.462], [10.35, 4.073, 6.477], [5.545, 6.068, 6.513]], "P": [[9.151, 7.109, 4.514], [5.247, 6.199, 3.719], [2.192, 11.119, 3.636]], "Si": [[11.008, 4.727, 7.797], [8.039, 4.698, 3.5], [2.427, 1.446, 6.943], [9.496, 8.854, 2.075], [6.642, 4.102, 9.928], [1.82, 11.28, 0.546], [5.257, 1.914, 5.764], [2.629, 3.733, 8.617], [3.178, 6.761, 1.616], [0.861, 8.635, 0.804], [7.053, 1.483, 10.544], [5.148, 0.332, 3.382], [6.495, 10.483, 6.982], [6.458, 7.419, 6.19], [4.803, 0.05, 0.242], [2.077, 4.193, 2.351], [9.588, 4.362, 10.493], [9.586, 3.053, 5.49], [9.951, 7.031, 11.099], [1.014, 2.53, 4.581], [3.898, 4.436, 0.062], [11.268, 2.463, 0.834], [5.29, 4.668, 7.242], [7.971, 11.033, 3.363], [9.223, 0.069, 6.148], [8.412, 7.913, 8.612], [10.878, 7.706, 6.893], [8.606, 2.211, 1.904], [6.719, 10.136, 9.833]]}}, "run_times": ["melt and quench on the learned potential PET-MAD-S 1.6 (with VASP's single points, to correct its pressure), 6 runs (99 to 100 atoms): 2,520 to 10,606 s each on 4 vCPUs (AMD EPYC, Intel Xeon).", "r²SCAN+rVV10 relaxation in VASP, 6 runs (99 to 100 atoms): 220 to 694 s each on 16 vCPUs (AMD EPYC, Intel Xeon).", "r²SCAN response to a field in VASP, 4 runs (99 to 100 atoms): 697 to 1,661 s each on 16 vCPUs (AMD EPYC, Intel Xeon).", "r²SCAN response to a field in VASP (again, by damped steps, as the Born charges had missed their sum rule), 4 runs (99 to 100 atoms): 1,092 to 3,605 s each on 16 vCPUs (AMD EPYC, Intel Xeon).", "r²SCAN+rVV10 force constants in VASP, 4 runs (99 to 100 atoms): 594 to 1,186 s each on 16 vCPUs (AMD EPYC).", "r²SCAN+rVV10 elastic constants in VASP, 6 runs (99 to 100 atoms): 789 to 1,532 s each on 16 vCPUs (AMD EPYC).", "HSE06 levels in VASP, 4 runs (99 to 100 atoms): 146 to 170 s each on 16 vCPUs (AMD EPYC).", "r²SCAN optical spectrum in VASP, 4 runs (99 to 100 atoms): 535 to 768 s each on 16 vCPUs (AMD EPYC, Intel Xeon)."]}